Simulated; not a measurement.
{"formula": "HfPd3", "space_group": "P6_3/mmc", "property": "relaxed structure and ground state", "method": {"name": "r²SCAN", "program": "dft", "spin_orbit_shift_from": {"band gap": "r²SCAN+SOC", "formation energy": "r²SCAN+SOC"}, "in_general": "The crystal is relaxed with density functional theory in a plane-wave PAW code, using r²SCAN, a meta-GGA functional, with spin. DFT starts from a learned potential's guess (PET-MAD or PET-OMat) where that lies near the starting structure, and from the starting structure too where the guess goes far. A few collinear magnetic orders are tried wherever a moment survives, and the relaxation keeps the starting symmetry unless such an order lowers it. All this is at 0 K, for perfectly ordered crystals, without zero-point energy, spin–orbit coupling, a Hubbard U or long-range dispersion forces.", "caveats": ["In tests, the formation energies of hafnium's oxides and nitrides differed by up to 0.07 eV per atom between programs that used the same functional."]}, "structure": {"cell": {"a": 5.62, "c": 9.228}, "sites": [["Hf", "2a", 0, 0, 0], ["Hf", "2c", "1/3", "2/3", 0.25], ["Pd", "6g", 0.5, 0, 0], ["Pd", "6h", 0.8309, 0.6618, 0.25]], "relaxed_in": "r²SCAN", "starting_structure": "a measured one from the Crystallography Open Database", "before_relaxation": {"space_group": "P6_3/mmc", "cell": {"a": 5.595, "c": 9.192}, "sites": [["Hf", "2a", 0, 0, 0], ["Hf", "2c", "1/3", "2/3", 0.25], ["Pd", "6g", 0.5, 0, 0], ["Pd", "6h", 0.833, 0.666, 0.25]]}}, "values": {"volume_Å3_per_atom": 15.78, "density_g_per_cm3": 13.1, "formation_energy_eV_per_atom": -0.881, "cohesive_energy_eV_per_atom": 5.55, "band_gap_eV": 0.0, "formation_energy_with_spin_orbit_eV_per_atom": -0.881, "band_gap_with_spin_orbit_eV": 0.0, "magnetic_order": "none"}, "measured": ["Measured at an unlisted temperature: a = 5.595 Å and c = 9.192 Å (Transactions of the Metallurgical Society of AIME 215, 976, 1959; COD 1523506). The relaxed volume is 1.3% larger. In the measured cell, the relaxed fractional coordinates put every atom within 0.02 Å of its measured place."], "notes_on_the_results": {"notes": ["Relaxed HfPd₃: space group P6_3/mmc, 16 atoms in the primitive cell, 15.78 Å³ per atom, 13.10 g/cm³", "Neighbours: Hf1 has 12 Pd (6 at 2.81 and 6 at 2.83 Å) [cuboctahedron]. Hf2 has 12 Pd (6 at 2.81 and 6 at 2.82 Å) [anticuboctahedron]. Pd1 has 8 Pd at 2.81 Å and 4 Hf (2 at 2.81 and 2 at 2.82 Å) [cuboctahedron]. Pd2 has 8 Pd (2 at 2.77, 4 at 2.81 and 2 at 2.85 Å) and 4 Hf (2 at 2.81 and 2 at 2.83 Å) [anticuboctahedron]. The shortest Hf–Hf distance is 3.98 Å.", "Formation energy: −0.881 eV per atom, from hcp Hf (space group P6_3/mmc) and fcc Pd (space group Fm-3m, ferromagnetic in r²SCAN, unlike the real metal; the moments lower it by about 10 meV per atom).", "Magnetism: no moments. No lower state came from starting with parallel spins.", "Band gap (r²SCAN): none, so it is a metal. Its electrons could fill whole bands, but these overlap the next by at least 1.11 eV. The density of states at the Fermi level, averaged over about 0.1 eV, is 0.15 per eV per atom.", "In r²SCAN it is a metal with spin–orbit coupling and without it. The coupling hardly changes the density of states at the Fermi level.", "In r²SCAN the coupling hardly changes the formation energy."]}, "run_times": {"this_calculation": ["r²SCAN single point, 5 runs (16 atoms): from 12 s (196 k-points, light settings) to 33 s (486 k-points) on 4 vCPUs (AMD EPYC), summing to 1.9 min.", "r²SCAN relaxation (16 atoms, 196 k-points, 5 steps): 11 s on 16 vCPUs (AMD EPYC).", "r²SCAN single point with band energies (16 atoms, 245 k-points, bands at 90 k-points): 19 s on 16 vCPUs (AMD EPYC).", "r²SCAN single point with density of states (16 atoms, 100 k-points, 800-point k-mesh for the density of states): 10 s on 16 vCPUs (AMD EPYC).", "r²SCAN+SOC single point with density of states (16 atoms, 100 k-points, 800-point k-mesh for the density of states): 63 s on 16 vCPUs (AMD EPYC).", "Together these used 35 vCPU-minutes."]}}